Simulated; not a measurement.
{"formula": "C18H15CrNO3", "space_group": "P-1", "property": "point defect", "of": {"defect": "H vacancy", "site": ["H", "2i", 0.1826, 0.8096, 0.8476]}, "method": {"name": "r²SCAN+rVV10 supercell at one k-point, searched from several starting structures in PBEsol, corrected for its size, and set against HSE06's band edges", "program": "VASP 6.6.1, with our DFT code for the band edges and the permittivity, our DFT code for the search for higher spins, and pydefect 0.10.1 for the correction"}, "notes": ["In such a compound of Cr, HSE06's gap may be too wide as well as too narrow, and the levels' depths err with it. The edges' error also passes into the formation energies of charged states, and of those with a shallow or localised carrier.", "The remaining notes are on the crystal's structure and ground state.", "In a crystal of molecules, the gap in r²SCAN+rVV10 was typically 35 to 45% narrower than by G₀W₀ in our tests."], "caution": "Some of these results are doubtful; see the notes after them.", "structure": {"cell": {"a": 7.853, "b": 10.054, "c": 10.762, "alpha": 92.39, "beta": 110.73, "gamma": 107.06}, "sites": [["N", "2i", 0.0404, 0.3791, 0.2054], ["H", "2i", 0.0699, 0.9368, 0.4097], ["H", "2i", 0.0721, 0.1541, 1.0163], ["H", "2i", 0.1019, 0.6754, 0.0205], ["H", "2i", 0.0969, 0.0255, 0.8231], ["H", "2i", 0.117, 0.8557, 0.6132], ["H", "2i", 0.1569, 0.3247, 0.576], ["H", "2i", 0.1826, 0.8096, 0.8476], ["H", "2i", 0.2481, 0.7647, 0.449], ["H", "2i", 0.2201, 0.5085, 0.0619], ["H", "2i", 0.2597, 0.559, 0.7944], ["H", "2i", 0.2844, 0.3914, 0.8501], ["H", "2i", 0.35, 0.5381, 0.519], ["H", "2i", 0.4333, 0.6547, 0.3543], ["H", "2i", 0.4261, 0.6616, 0.1187], ["H", "2i", 0.4201, 0.3746, 0.2122], ["Cr", "2i", 0.292, 0.9383, 0.2351], ["C", "2i", 0.0058, 0.1729, 0.9147], ["C", "2i", 0.0201, 0.1004, 0.8066], ["C", "2i", 0.0285, 0.7603, 0.6321], ["C", "2i", 0.0636, 0.7353, 0.7633], ["C", "2i", 0.0733, 0.8768, 0.3253], ["C", "2i", 0.0955, 0.7295, 0.1069], ["C", "2i", 0.1221, 0.3393, 0.4718], ["C", "2i", 0.1744, 0.7801, 0.3476], ["C", "2i", 0.1859, 0.4744, 0.3056], ["C", "2i", 0.1878, 0.7059, 0.238], ["C", "2i", 0.2308, 0.4587, 0.4404], ["C", "2i", 0.3004, 0.6036, 0.2661], ["C", "2i", 0.359, 0.0306, 0.1084], ["C", "2i", 0.3459, 0.4902, 0.82], ["C", "2i", 0.3534, 0.5651, 0.1482], ["C", "2i", 0.3786, 0.1107, 0.3365], ["C", "2i", 0.468, 0.075, 0.6944], ["C", "2i", 0.4789, 0.4748, 0.1829], ["O", "2i", 0.3164, 0.0875, 0.6493], ["O", "2i", 0.4058, 0.0954, 0.0324], ["O", "2i", 0.434, 0.2221, 0.4]], "relaxed_in": "r²SCAN+rVV10", "starting_structure": "a measured one from the Crystallography Open Database"}, "values": {"host_band_gap_eV": 3.98, "stable_charges": [0, -1], "further_charges_may_be_stable": true, "transition_levels": [{"charges": "0/-1", "above_valence_band_eV": null, "below_conduction_band_eV": null}], "formation_energy_with_fermi_level_at_valence_band_top_eV": {"0": 2.09, "-1": null}, "formation_energy_with_fermi_level_in_mid_gap_eV": 2.09, "growth_for_these_energies": {"chemical_potentials_from_elements_at_0_K_eV": {"H": -0.32}, "in_equilibrium_with": ["the phases into which the crystal would decompose, in its place", "elemental C", "solid CH₄ from the Materials Project", "solid CrO(OH) from the Materials Project", "solid NH₃·H₂O", "solid Cr(OH)₃ (structure by analogy)"]}, "unpaired_electrons": {"0": 1, "-1": null}}, "ground_state": {"method": "r²SCAN+rVV10", "program": "our DFT code", "energy_above_hull_meV_per_atom": 273, "magnetic_order": "none"}, "notes_on_the_results": {"notes": ["Charges from +3 to −1 were calculated, in a supercell of 152 atoms whose images lie 10.8 Å apart. There, at one mean-value k-point, away from Γ, VASP relaxed ten defect structures with PBEsol, and then, with r²SCAN+rVV10, the best at each charge that the defect held. A relaxation stops, often at its first step in the second functional, once it is predicted to gain under 4 meV more in the first or 8 meV in the second, and that gain is counted. One that runs out of steps may have up to 50 meV left. The size correction (after Kumagai and Oba) uses a static permittivity of 3.2 to 3.6 by axis. Of the two sites on which it settled, it is on the one that is lowest at a charge of +1, by 0.44 eV in PBEsol. Its other charges were started only there, and on another site its levels may differ. Of the 15 sites that H has, only three were calculated.", "Aligned by the mean electrostatic potential, HSE06's valence-band top lies 0.41 eV below r²SCAN+rVV10's, and its conduction-band bottom 0.43 eV above r²SCAN+rVV10's, whose gap is 3.14 eV with the supercell's settings. Unless it is said below, a deep level stays put while those edges move, so its depth changes by that edge's shift.", "It isn't known whether the defect can turn positive.", "At a charge of 0, with one unpaired electron and 66% of the atoms' spin on one C, its nearest C (at first 1.09 Å away) moves about 0.15 Å outwards. At a charge of −1, its nearest C (at first 1.09 Å away) moves by under 0.05 Å on average.", "By these energies the crystal can't form from H₂, N₂ and O₂ at 1000 K and 1 bar (−0.71 eV for H, −1.03 eV for N and −1.10 eV for O), so, of the growths that its competing phases allow, the one that needs the least of those gases is taken, whether or not it is the best. These energies put the crystal 273 meV per atom above its competing phases of other formulas, so it is taken as level with them, which narrows the chemical potentials' range or fixes them.", "Where a closed shell's last filled and first empty orbitals lay close in energy and were at least partly localised, our DFT code relaxed it in r²SCAN+rVV10 both without spin and as a triplet. For the charge of +1, where they lay 0.06 eV apart, the triplet was then relaxed in VASP too, and there it puts a hole into the valence band, and so isn't counted as a state of the defect; its total energy is 0.28 eV lower than the closed shell's. With the true, wider gap the defect might hold such a triplet, so the spin at +1 is unsure in r²SCAN+rVV10. No state with opposed spins and no net moment was sought.", "For the charge of +1 the higher spin is passed over only for how its spread carriers are counted. With the true, wider gap the defect might hold them otherwise than in r²SCAN+rVV10, and that spin might then be the lower. So the energy at a charge of +1 turns on that, and isn't settled.", "It didn't settle on every site, so a lower one may have been missed.", "This method gives each carrier all of its band edge's move from r²SCAN to HSE06, or none of it, though a carrier may really take a part. Carriers that several atoms near the defect share are given none, which may leave the calculated state too low at a charge of +1. So the energy at a charge of +1 turns on that, and isn't settled.", "A separate search, for the crystal's doping limits, found this defect lower at a charge of −1, though perhaps on another site. So a stable charge or a level may be missing or wrong here.", "These numbers aren't settled, and are only for information. With the Fermi level at the valence-band top, the formation energy came out at 2.39 eV at a charge of +1.", "No growth is in equilibrium with so unstable a crystal. Its own atoms' chemical potentials are on average 0.27 eV higher than those that are used, and one element's may be many times that, which would shift the formation energies, but not the levels.", "At some charges this defect may have a lower structure than the one that is described here, on this site or another. So the values that this is likeliest to change aren't given, and the others are for the structures that were found.", "The remaining notes are on the crystal's structure and ground state.", "Its volume ends 5% smaller than in the measured structure from which it began. The calculation leaves out thermal and zero-point expansion."], "on_the_method": {"known_error": "This sort of defect wasn't checked systematically, but donors' levels deeper than 0.1 eV were 0.4 eV from measured ones on average, and anion vacancies' 0.6 eV; formation energies were 0.5 eV off for Schottky and Frenkel pairs, nearly all in halides, and a like calculation of neutral oxygen vacancies was 0.8 eV off."}}, "run_times": {"this_property": ["Our DFT code, r²SCAN single point, 2 runs (76 atoms): 13 s (18 k-points) and 30 s (60 k-points) on 16 vCPUs (Intel Xeon).", "Our DFT code, r²SCAN single point with band energies, 3 runs (76 atoms): from 33 s (18 k-points, bands at 30 k-points) to 82 s (18 k-points, bands at 96 k-points) on 16 vCPUs (Intel Xeon), summing to 2.5 min.", "Our DFT code, HSE06 single point with band energies (76 atoms, 12 k-points, bands at 2 k-points): 4.7 min on 32 vCPUs (Intel Xeon).", "Our DFT code, r²SCAN DFPT Γ-point phonons, permittivity and Born charges with their ground state (76 atoms, 18 k-points, further k-points of its own for the field's response): 5.8 min on 16 vCPUs (Intel Xeon).", "pydefect, finite-size charge corrections, 12 runs: 2 to 4 s each on 4 vCPUs (AMD EPYC), summing to 28 s.", "Our DFT code, r²SCAN+rVV10 relaxation of a supercell's atoms, to compare its spins, 2 runs (151 atoms, 1 k-point): 9.3 min (4 steps) and 29 min (spin-polarised, 8 steps) on 4 vCPUs (Intel Xeon).", "Its runs, timed or not, include those on the perfect crystal, and any on an element, but not those behind its hull of competing phases."]}}